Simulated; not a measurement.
{"film": "amorphous In–Ga–Zn oxide (In:Ga:Zn = 5:1:6)", "defect": "one added H", "method": "Plane-wave PAW DFT in VASP 6.6.1, with the potentials In_d, Ga_d_GW, Zn, O and H, at 450 eV, in a periodic amorphous cell of about 72 metal atoms, made self-consistent at the one k-point (¼, ¼, ¼). Each run begins with a rough one in PBEsol, which in a charged cell gives a BRMIX warning, as it starts from neutral atoms. Every run is a single point at a structure that r²SCAN relaxed in our DFT code, in a cell that a learned potential had quenched. A defect's structure is a minimum from a search about one site. It needn't be the lowest there, nor its charge the stable one. The cell has one defect for about 100 O, and a uniform background cancels any charge. Its O are matched to the perfect film's by the least movement, which also names any vacant site, and a distance from the defect is from the nearest of that site and its H. r²SCAN and LAK are meta-GGAs, and HSE06 is a screened hybrid. A shift is a core electron's binding energy, as XPS sees it, less its element's mean in the perfect cell. An initial-state shift has no hole, and is that of the depth of r²SCAN's 1s level, for the metals too. A shift with the hole comes from the cost in total energy of taking an electron from one atom's O 1s, In 3d, Ga 2p or Zn 2p shell and out of the cell, while the valence electrons relax, without spin, and the atoms and the other core electrons are held. That cost less the 1s level's depth is set against its mean over eight O, or two atoms of that metal, drawn at random from the perfect cell, and the difference is added to the initial-state shift. A defect's cell is aligned with the perfect one on the levels of the half of the atoms that lie furthest from the defect. The atoms described are any hydroxyl's O, the nearest metal to any H on metal and, where electrons are trapped, the nearby metal or pair of metals whose spheres gain most s electrons in r²SCAN. Beside an H, those must also match the metals that hold the electrons in our DFT code. If that leaves no O or no metal, the most changed one is added, which is that within 4 Å whose 1s level the defect moves most, up or down. In, Ga and Zn count as bonded to O within 2.65, 2.35 and 2.5 Å, and to H within 2.45, 2.2 and 2.25, and H to O within 1.3.", "film's_making": "The film is modelled by 7 cubic, periodic and stoichiometric cells of 162 atoms, with no surface and no hydrogen of their own. A learned potential cooled each from a melt, at 10 K/ps from 1,900 to 700 K, at no pressure. 1 more of this film's cells was dropped for beginning to crystallise. r²SCAN relaxed the cells to zero pressure, though a cube keeps a shear stress of about 1 GPa, and aged them: it put a vacancy (neutral, and +2) or a proton at each O, or a hydride beside each metal atom, relaxed, undid that and relaxed again, and kept any form that was over 0.04 eV lower with no O–O or metal–metal bond. A wider search can still find lower ones. A sputtered or ALD film isn't made so, and its structure may differ.", "known_errors": "An initial-state shift can have the wrong sign beside a defect: in our first 450 or so defects, r²SCAN's hole added 0.4 to 1.0 eV at a hydroxyl, and took 0.3 to 1.0 eV from a metal with trapped electrons, 0.2 ± 0.1 from a hydride's metal and 0.1 ± 0.2 from an O beside a vacancy. Beside a charged defect that was alone, with no free carriers, the shifts would be roughly 0.2 eV higher for each positive charge and lower for each negative one, which can be 100% of them, and that isn't added. The few drawn atoms leave the zero of the shifts with a hole unsure by about 0.04 eV, or 8% of a shift of 0.5 eV. In five defects' cells, a cutoff of 600 eV or four k-points moved r²SCAN's shifts by at most 0.01 eV, or 2% of their mean size. Between gases, such shifts were within about 5% of those of PySCF with all electrons, though each metal had only two or three gases. No larger cell was tried, and no second code has repeated a film.", "lab_check": "Against hydroxyls' measured O 1s shifts in eight crystalline hydroxides and oxyhydroxides, r²SCAN's were 14% (0.16 eV) off on average, mostly too small, which passes our bar of 25%. LAK's and HSE06's were 12% off. In amorphous InGaZnO₄, ZnGa₂O₄ and ZnAl₂O₄, seven separations of O 1s from a metal's line, less the same in that metal's own oxide, were 92% (0.23 eV) off in r²SCAN, which misses that bar, though the sources themselves scatter by 0.1 to 0.3 eV. The shifts of metal–metal bonds in GaSe and InSe had the right sign and were 33% too small, but are too few for a test. No shift at a vacancy or a hydride was checked.", "series": "XPS shifts: added H atoms in amorphous In–Ga–Zn oxide (In:Ga:Zn = 5:1:6)", "cell": {"name": "cell 2, site 109", "atoms_with_no_defect": "In30 Ga6 Zn36 O90", "side_Å": 12.76, "film's_density_g/cm³": 6.14}, "charge": "+1", "hydrogen_is": "a hydroxyl", "atoms_within_4_Å_of_the_defect_or_described_below,_by_their_numbers_in_this_cell,_xyz_in_Å": "H 162: 0.00 0.00 0.00; O 74: 0.88 -0.35 0.24; O 90: -1.92 -0.99 -1.01; Zn 46: 1.28 -1.47 -1.51; Zn 68: 2.08 1.37 0.86; In 17: 0.62 -1.54 2.10; O 102: -1.33 -2.15 1.41; O 109: 1.82 2.09 -1.00; In 20: -2.80 -0.62 0.89; O 89: 0.62 -0.45 -2.95; O 128: -0.22 0.05 3.10; Zn 42: 0.93 1.46 -2.80; In 23: -1.27 -2.98 -0.59; Zn 48: -1.35 -0.70 -2.93; O 86: -3.05 1.45 0.20; O 140: -0.28 3.46 0.33; O 139: 3.09 -1.75 -1.11; O 72: 2.65 -1.12 2.37; Zn 57: 0.53 1.84 3.21; Zn 49: -3.14 1.29 -1.77; O 103: 0.47 -3.36 -1.90; Ga 31: 0.75 3.66 -1.11; Zn 66: 3.64 -1.26 0.72; Zn 67: -2.20 3.31 0.01", "atoms": [{"line": "O 1s of atom 74", "is": "a hydroxyl's O", "neighbours_(and_how_many_O_each_metal_has)": "Zn at 2.12 Å (4 O), Zn at 2.18 Å (4 O), In at 2.22 Å (5 O); H at 0.972 Å", "from_the_defect_Å": 0.97, "in_the_perfect_film": "Zn at 1.97 Å (4 O), Zn at 1.97 Å (4 O), In at 2.08 Å (5 O), Zn at 2.19 Å (5 O)", "moved_from_there_Å": 0.49, "initial-state_shift_in_r²SCAN_eV": 1.24, "of_which_the_change_from_the_perfect_film_eV": 1.27, "shift_with_the_hole_eV": {"r²SCAN": 2.0, "LAK": 2.14, "HSE06": 2.05}}, {"line": "Zn 2p of atom 57", "is": "the most changed metal within 4 Å", "neighbours": "O at 1.94, 1.95, 1.97 and 2.00 Å; nearest metal Zn at 2.85 Å", "from_the_defect_Å": 3.74, "in_the_perfect_film": "O at 1.91, 1.99, 2.02 and 2.02 Å; nearest metal Zn at 2.84 Å", "moved_from_there_Å": 0.34, "initial-state_shift_in_r²SCAN_eV": -0.45, "of_which_the_change_from_the_perfect_film_eV": -0.59, "shift_with_the_hole_eV": {"r²SCAN": -0.54, "LAK": -0.58, "HSE06": -0.58}}], "other_atoms_within_4_Å": {"columns": "the atom (and its neighbours), its distance from the defect in Å, its initial-state shift in r²SCAN, and the change in that from the perfect film, in eV", "rows": ["O 90 (In2Zn) 2.39 -0.18 0.16", "Zn 46 (4 O) 2.47 0.41 0.42", "Zn 68 (4 O) 2.63 0.48 0.15", "In 17 (5 O) 2.68 -0.06 -0.11", "O 102 (In4) 2.90 0.15 0.15", "O 109 (InGaZn2) 2.95 0.18 -0.01", "In 20 (5 O) 3.00 0.36 0.07", "O 89 (InZn3) 3.05 0.06 0.08", "O 128 (In2Zn, was In3Zn) 3.11 -0.34 -0.71", "Zn 42 (4 O) 3.29 0.07 0.03", "In 23 (5 O) 3.29 -0.02 0.08", "Zn 48 (4 O) 3.31 -0.40 0.00", "O 86 (InZn3) 3.38 0.00 -0.09", "O 140 (InGaZn) 3.48 -0.24 -0.08", "O 139 (Zn4) 3.72 0.21 0.55", "O 72 (In2Zn, was In2Zn2) 3.73 0.11 -0.17", "Zn 49 (4 O) 3.83 0.03 -0.20", "O 103 (In2GaZn) 3.89 0.85 0.21", "Ga 31 (4 O) 3.90 -0.24 -0.07", "Zn 66 (4 O, was 5 O) 3.91 0.35 0.05", "Zn 67 (4 O) 3.98 -0.13 0.08"]}, "initial-state_shifts_in_r²SCAN_of_the_cell's_89_O_other_than_a_hydroxyl's": {"mean_change_from_the_perfect_film_of_the_10_within_4_Å_eV": 0.01, "greatest_eV": {"here": 0.85, "at_the_same_sites_in_the_perfect_film": 0.75}, "number_over_+0.8_eV": {"here": 1, "at_the_same_sites_in_the_perfect_film": 0}}, "rough_addition_to_the_shifts_beside_the_defect_if_it_were_alone,_with_no_background_or_free_carriers,_as_a_point_charge_in_the_film's_calculated_static_permittivity_eV": 0.19, "mean_seconds_for_one_hole_on_16_vCPUs,_with_the_last_two_starting_from_r²SCAN's_orbitals": {"the start in PBEsol": 258, "r²SCAN": 411, "LAK": 492, "HSE06": 3108}, "run_times": ["r²SCAN ground state, with core levels and field gradients, in VASP, 2 runs (162 to 163 atoms): 525 to 599 s each on 16 vCPUs (AMD EPYC, Intel Xeon).", "single points with a core hole in r²SCAN, then LAK, then HSE06, in VASP, 2 runs (163 atoms): 3,623 to 4,916 s each on 16 vCPUs (AMD EPYC, Intel Xeon).", "LAK ground state, with core levels and field gradients, in VASP (163 atoms): 670 s on 16 vCPUs (Intel Xeon).", "HSE06 ground state, with core levels and field gradients, in VASP (163 atoms): 2,413 s on 16 vCPUs (AMD EPYC)."]}